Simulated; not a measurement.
{"formula": "La(OH)Br2", "space_group": "P2_1/m", "property": "electric field gradients and quadrupole couplings", "method": {"name": "r²SCAN+rVV10", "program": "dft", "known_error": "In our tests on 74 crystals, 83 quadrupole couplings of various elements lay typically 10% from the measured ones, and within 25% four times in five, though small ones can be far off."}, "notes": ["The gradients are for atoms at rest. Vzz is the tensor's principal value of largest size. A coupling is the size of eQVzz/h, for the isotope's tabulated quadrupole moment Q (Stone, IAEA, INDC(NDS)-0833, 2021). A site's number counts its element's sites in the structure's order.", "Our tests had no ²H. Where water or a CH₃, NH₃ or NH₄ group turns, a measured coupling is an average, and can be far smaller.", "The remaining notes are on the crystal's structure and ground state.", "The gap in r²SCAN+rVV10 is typically 20 to 30% too narrow, by our tests."], "caution": "The crystal's structure or ground state is in some doubt; see the notes after the results.", "values": {"sites": {"La": {"Vzz_1e21_V_per_m2": -22.3, "asymmetry": 0.24, "isotope": "139La", "quadrupole_coupling_size_MHz": 111, "highest_NQR_line_MHz": 23.7}, "O": {"Vzz_1e21_V_per_m2": 11.4, "asymmetry": 0.41, "isotope": "17O", "quadrupole_coupling_size_MHz": 7.05, "highest_NQR_line_MHz": 2.05}, "H": {"Vzz_1e21_V_per_m2": 4.02, "asymmetry": 0.05, "isotope": "2H", "quadrupole_coupling_size_MHz": 0.278, "highest_NQR_line_MHz": 0.212}, "Br1": {"Vzz_1e21_V_per_m2": 4.73, "asymmetry": 0.03, "Vzz_axis": "at 88° to the line to its nearest atom, an H", "isotope": "79Br", "quadrupole_coupling_size_MHz": 35.3, "highest_NQR_line_MHz": 17.7}, "Br2": {"Vzz_1e21_V_per_m2": -4.34, "asymmetry": 0.33, "Vzz_axis": "along b", "isotope": "79Br", "quadrupole_coupling_size_MHz": 32.4, "highest_NQR_line_MHz": 16.5}}}, "structure": {"cell": {"a": 6.059, "b": 4.074, "c": 9.103, "beta": 113.26}, "sites": [["La", "2e", -0.0881, 0.25, 0.2292], ["O", "2e", 0.8867, 0.25, 0.7246], ["H", "2e", 0.712, 0.25, 0.6788], ["Br", "2e", 0.2928, 0.25, 0.5896], ["Br", "2e", 0.308, 0.25, 0.064]], "relaxed_in": "r²SCAN+rVV10", "starting_structure": "a calculated one from the Alexandria database"}, "ground_state": {"method": "r²SCAN+rVV10", "program": "dft", "energy_above_hull_meV_per_atom": 31, "magnetic_order": "none"}, "notes_on_the_results": {"notes": ["By Löwdin's projections, Br1's p orbital along the axis of Vzz holds 1.78 electrons, and the two across it 1.82 each on average; Br2's p orbital along the axis of Vzz holds 1.83 electrons, and the two across it 1.79 each on average. These counts move charge from anions to cations, so they compare only between sites with like neighbours, and to about 0.03 electron. In our tests an imbalance of under 0.2 electron followed the gradient poorly.", "The remaining notes are on the crystal's structure and ground state.", "The crystal's relaxation moved far from the starting structure.", "The crystal's strongest bonds, judged by their lengths, formed layers before its relaxation, and now form a three-dimensional network."]}, "run_times": {"this_property": ["r²SCAN+rVV10 single point with electric field gradients (10 atoms, 200 k-points): 7 s on 16 vCPUs (Intel Xeon).", "r²SCAN+rVV10 single point (10 atoms, 200 k-points): 9 s on 16 vCPUs (Intel Xeon).", "Together these used 4.3 vCPU-minutes."]}}